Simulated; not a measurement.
{"formula": "Y3AlC", "space_group": "Pm-3m", "property": "surface energy and work function", "of": {"face": "(2 1 0)", "terminations": ["Y2C, with YAl at 1.09 Å beneath it as cut", "YAl, with Y2C at 1.09 Å beneath it as cut"]}, "method": {"name": "r²SCAN on a slab", "program": "dft", "known_error": "In our r²SCAN tests, work functions were 0.2 eV too low on average and up to 0.7 (37 faces of 16 crystals), and five elements' mean surface energies within 21% of measurement; compounds' are untested."}, "notes": ["The surface stress is rough: in our test on one face of a metal, it went from 0.8 to 1.9 N/m with the mesh and the thickness.", "The cut breaks 18.7 Y–Al (3.46 Å), 18.7 Y–Y (3.46 Å) and 5.6 Y–C (2.44 Å) bonds per nm², for the two new faces together.", "The slab's two sides differ, so its energy and stress are their means, and any pair of numbers is in the order of the terminations.", "The slab is bare and stoichiometric. A learned potential (PET-OMat) chose its cut and starting positions, from which r²SCAN relaxed it, with its middle held. A reconstruction may have been missed, and no other thickness was tried."], "caution": "The crystal's structure or ground state is in some doubt; see the notes after the results.", "structure": {"cell": {"a": 4.887}, "sites": [["Y", "3c", 0, 0.5, 0.5], ["Al", "1a", 0, 0, 0], ["C", "1b", 0.5, 0.5, 0.5]], "relaxed_in": "r²SCAN", "starting_structure": "a calculated one from the Materials Project", "slab": {"atoms": 30, "thickness_A": 13.1, "surface_cell": {"a": 4.89, "b": 10.93, "gamma": 90.0}}}, "values": {"mean_surface_energy_J_per_m2": 1.51, "work_function_eV": [2.89, 3.01], "mean_tensile_surface_stress_averaged_over_directions_N_per_m": 0.9, "outer_atoms_move_out_from_slab_middle_A": [{"Y": {"least": -0.23, "greatest": 0.03}, "C": -0.14}, {"Al": -0.54, "Y": -0.26}]}, "ground_state": {"method": "r²SCAN", "program": "dft", "energy_above_hull_meV_per_atom": 0, "magnetic_order": "none"}, "notes_on_the_results": {"notes": ["Another cut of this face gives 1.55 J/m².", "The remaining notes are on the crystal's structure and ground state.", "The ground state's bands, in r²SCAN, touch or overlap only slightly, and that functional can close a real gap."]}, "run_times": {"this_property": ["The learned potential PET-OMat, first guess at the structure, which DFT may not use (5 atoms): 11 s on 4 vCPUs (AMD EPYC).", "The learned potential PET-OMat, screening and relaxations of candidate slabs, 3 runs (at most 112 atoms): from 40 s (1 face) to 2.5 min (7 faces) on 16 vCPUs (AMD EPYC), summing to 4.2 min.", "r²SCAN relaxation in a fixed cell, 4 runs (cell with vacuum): from 11 s (15 atoms, 64 k-points, 4 steps) to 2.0 min (60 atoms, 16 k-points, 6 steps) on 16 vCPUs (AMD EPYC), summing to 4.3 min.", "r²SCAN single point, 4 runs: from 19 s (5 atoms, 2,016 k-points) to 35 s (5 atoms, 1,824 k-points) on 4 vCPUs (AMD EPYC), summing to 2.0 min.", "r²SCAN single point, 4 runs: from 10 s (10 atoms, 900 k-points) to 1.7 min (60 atoms, 30 k-points, cell with vacuum) on 16 vCPUs (AMD EPYC), summing to 3.6 min.", "Together these used 3.4 vCPU-hours.", "These runs were for 4 cuts of its faces together."]}}